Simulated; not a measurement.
{"formula": "Sc3MgRu2", "space_group": "P4/mmm", "property": "vacancy", "of": {"defect": "Ru vacancy", "charge": 0}, "method": {"name": "r²SCAN supercell, relaxed in a fixed cell", "program": "dft", "known_error": "In 25 pure metals the vacancy's energy was 0.3 eV from the measured one on average and up to 1.1 eV off; no alloy or metallic compound was checked, and of magnetic compounds only two oxides, whose O vacancies were 0.3 and 0.9 eV too high."}, "notes": ["It is in a supercell of 54 atoms that repeats every 9.7 Å.", "In the compound the chemical potential of Ru is at most its element's, and wherever it is lower, the vacancy costs less by as much."], "values": {"formation_energy_with_its_atom_put_in_its_element_eV": 1.86, "the_same_with_no_atom_moved_eV": 1.91, "element_as": "hcp Ru (space group P6_3/mmc)", "change_of_net_moment_muB": 0.0}, "structure": {"cell": {"a": 3.243, "c": 10.778}, "sites": [["Sc", "1a", 0, 0, 0], ["Sc", "2g", 0, 0, 0.2852], ["Mg", "1d", 0.5, 0.5, 0.5], ["Ru", "2h", 0.5, 0.5, 0.1528]], "relaxed_in": "r²SCAN", "starting_structure": "a calculated one from the Materials Project"}, "ground_state": {"method": "r²SCAN", "program": "dft", "energy_above_hull_meV_per_atom": 0, "magnetic_order": "none"}, "notes_on_the_results": {"notes": ["Relaxing moves the nearest atoms: 8 Sc by under 0.01 Å on average.", "A learned potential (PET-OMat) gave DFT its first guess, and found no other low minimum by pushing the atoms around this vacancy."]}, "run_times": {"this_property": ["The learned potential PET-OMat, relaxations of a supercell with a vacancy (53 atoms, 1 defect position): 19 s on 16 vCPUs (AMD EPYC).", "r²SCAN relaxation in a fixed cell, 2 runs (3×3×3 k-mesh, 4 steps): 1.8 min (54 atoms) and 2.6 min (53 atoms) on 4 vCPUs (AMD EPYC).", "r²SCAN single point, 6 runs: from 7 s (6 atoms, 243 k-points) to 6.7 min (53 atoms, 3×3×3 k-mesh, spin-polarised) on 4 vCPUs, summing to 15 min.", "Together these used 84 vCPU-minutes.", "Its runs, timed or not, include those on the perfect crystal, but not any shared ones behind its element's energy."]}}